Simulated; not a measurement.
{"formula": "Bi3Sb", "space_group": "Pmm2", "property": "relaxed structure and formation energy", "method": {"name": "r²SCAN+rVV10", "program": "our DFT code"}, "notes": ["A learned potential took the relaxation's first steps, and DFT finished it. No distortion of lower symmetry was looked for, except any that an order of spins or orbitals brings, so the crystal may be unstable against one.", "The values with spin–orbit coupling rest on a further run, with no atom moved. All the others leave it out. In our tests on six compounds, our DFT code and VASP differed by 0.01 eV per atom on average in the coupling's effect on the formation energy.", "The hull is built from a list of measured and predicted phases of these elements, in the same method. Most of those were relaxed by a learned potential and then loosely by DFT, which in a few left the potential's cell as it was.", "Without spin–orbit coupling, which lowers free atoms of Tl, Pb, Bi and Po, the cohesive energy is too high.", "The states at the Fermi level are averaged over about 0.1 eV.", "A label such as Bi1 counts that element's sites, in the structure's order.", "The formation energy is relative to rhombohedral Bi and rhombohedral Sb."], "values": {"formation_energy_eV_per_atom": 0.006, "energy_above_hull_meV_per_atom": null, "cohesive_energy_eV_per_atom": 2.6, "band_gap_eV": 0.0, "states_at_fermi_level_per_eV_per_atom": 0.07, "unenhanced_sommerfeld_coefficient_mJ_per_K2_per_mol_of_atoms": 0.18, "density_g_per_cm3": 9.06, "volume_Å3_per_atom": 34.31, "magnetic_order": "none", "formation_energy_with_spin_orbit_eV_per_atom": 0.02, "band_gap_with_spin_orbit_eV": 0.0, "states_at_fermi_level_with_spin_orbit_per_eV_per_atom": 0.06, "dimensions_of_bonding": 3, "is_polar": true, "nearest_neighbours_Å": {"Bi–Sb": 2.97, "Bi–Bi": 3.03}, "neighbours": {"Bi1": "6 Bi (2 at 3.03, 2 at 3.22 and 2 at 3.55 Å) [octahedron, uneven bonds, angles 77 to 95°]", "Bi2": "2 Sb at 2.97 Å and 2 Bi at 3.22 Å", "Bi3": "4 Bi (2 at 3.03 and 2 at 3.55 Å) and 2 Sb at 3.22 Å", "Sb": "4 Bi (2 at 2.97 and 2 at 3.22 Å)"}, "lowest_mixture_of_other_formulas": null, "energy_above_that_mixture_meV_per_atom": null}, "structure": {"cell": {"a": 4.44, "b": 6.392, "c": 4.836}, "sites": [["Bi", "1a", 0, 0, 0], ["Bi", "1b", 0, 0.5, 0.0867], ["Bi", "1c", 0.5, 0, 0.5739], ["Sb", "1d", 0.5, 0.5, 0.4958]], "relaxed_in": "r²SCAN+rVV10", "before_relaxation": {"source": "a calculated one from the Alexandria database", "space_group": "Pmm2", "cell": {"a": 4.516, "b": 6.47, "c": 4.853}, "sites": [["Bi", "1a", 0, 0, 0], ["Bi", "1b", 0, 0.5, 0.0857], ["Bi", "1c", 0.5, 0, 0.5715], ["Sb", "1d", 0.5, 0.5, 0.4975]]}}, "notes_on_the_results": {"notes": ["Another structure of this formula, one from the Materials Project in space group R3m, lies 4 meV per atom below the crystal, which counts as a tie, and has nearly the same volume.", "No moments survive from a start with parallel spins.", "It has no gap, as the valence and conduction bands overlap, by at least 0.54 eV.", "With spin–orbit coupling it has no gap, as the valence and conduction bands overlap by at least 0.23 eV. Without it there is none, as they overlap by at least 0.54 eV. The two overlaps come from different k-points, so a change in them needn't all be the coupling's."], "on_the_method": {"known_error": "On compounds with a large volume per atom in our tests, it missed measured formation enthalpies by 0.06 eV per atom and volumes by 1.7% on average. Its competing phases and elements may have used any of our builds. Put on one zero, their energies agreed within 0.13 meV per atom in nine of ten, but about one magnetic run in fifty ended in another state."}}, "run_times": {"relaxation_and_ground_state": ["The learned potential PET-MAD, first guess at the structure, which DFT may not use (4 atoms): 11 s on 4 vCPUs (AMD EPYC).", "Our DFT code, r²SCAN+rVV10 single point, 3 runs (4 atoms): from 10 s (240 k-points, light settings) to 29 s (240 k-points, spin-polarised, light settings) on 4 vCPUs (Intel Xeon), summing to 51 s.", "Our DFT code, r²SCAN+rVV10 relaxation, 2 runs (4 atoms): 25 s (144 k-points, 9 steps) and 34 s (280 k-points, 8 steps) on 4 vCPUs (Intel Xeon).", "Our DFT code, r²SCAN+rVV10 relaxation (4 atoms, 1,540 k-points, 8 steps): 31 s on 16 vCPUs (AMD EPYC).", "Our DFT code, r²SCAN+rVV10 single point with band energies, 2 runs (4 atoms, 288 k-points): 6 s (bands at 294 k-points) and 13 s (bands at 894 k-points) on 16 vCPUs (AMD EPYC).", "Our DFT code, r²SCAN+rVV10 single point with band energies, 2 runs (4 atoms, 288 k-points): 17 s (bands at 22 k-points) and 23 s (bands at 25 k-points) on 4 vCPUs (Intel Xeon).", "Our DFT code, r²SCAN+rVV10 single point with density of states (4 atoms, 1,274 k-points): 10 s on 16 vCPUs (AMD EPYC).", "Our DFT code, r²SCAN+rVV10+SOC single point with density of states (4 atoms, 1,274 k-points): 47 s on 16 vCPUs (Intel Xeon).", "Our DFT code, r²SCAN+rVV10+SOC single point with band energies (4 atoms, 1,274 k-points, bands at 16 k-points): 21 s on 16 vCPUs (AMD EPYC).", "Together these used 45 vCPU-minutes."]}}